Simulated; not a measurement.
{"formula": "Rb3GdBr6", "space_group": "C2", "property": "Bader charges", "method": {"name": "r²SCAN+rVV10, with Bader's analysis of the density", "program": "our DFT code", "known_error": "In our tests on over 100 crystals, our DFT code's and VASP's mean charges of an element differed by 0.01 e in the median, and by about 0.3 e at most, in perchlorates, where our DFT code's match a calculation with all the electrons."}, "notes": ["A Bader charge is not an oxidation state: in a salt it's usually smaller, and in an alloy it also counts how the atoms share the space.", "Our own script averages the atoms' charges, and gives any maximum of the density on a bond between two like atoms of a non-metal or metalloid to those atoms.", "The remaining notes are on the crystal's structure and ground state.", "The gap of a halide in r²SCAN+rVV10 is typically 25 to 35% too narrow, by our tests.", "r²SCAN+rVV10 can choose the wrong magnetic order, or give one to a crystal that really has none."], "caution": "The crystal's structure or ground state is in some doubt; see the notes after the results.", "structure": {"cell": {"a": 8.381, "b": 13.874, "c": 7.948, "beta": 110.99}, "sites": [["Rb", "2a", 0, 0, 0], ["Rb", "2a", 0, 0.3196, 0], ["Rb", "2b", 0, 0.8457, 0.5], ["Gd", "2a", 0, 0.6556, 0], ["Br", "4c", 0.1944, 0.6588, 0.7731], ["Br", "4c", 0.2142, 0.8013, 0.2166], ["Br", "4c", 0.2212, 0.5128, 0.2204]], "relaxed_in": "r²SCAN+rVV10", "starting_structure": "a calculated one, made by putting other elements into a structure from the Materials Project or the Crystallography Open Database and relaxing it with the learned potential PET-OMat"}, "values": {"mean_charges_e": {"Rb": 0.85, "Gd": 2.02, "Br": -0.76}, "mean_basin_volumes_Å3": {"Rb": 29.2, "Gd": 17.1, "Br": 43.9}}, "ground_state": {"method": "r²SCAN+rVV10", "program": "our DFT code", "energy_above_hull_meV_per_atom": 70, "magnetic_order": "ferromagnetic", "kind_of_order_is_decided_in_this_method": false}, "notes_on_the_results": {"notes": ["The basins leave out 15% of the cell, where the density is under 0.001 electrons per bohr³.", "The remaining notes are on the crystal's structure and ground state.", "The magnetic order is undecided, since the lowest states are too close to rank with confidence. The spins lie 7.9 Å or more apart and hardly couple, so they would be paramagnetic at all but the lowest temperatures."]}, "run_times": {"this_property": ["Our DFT code, r²SCAN+rVV10 single point with Bader charges (10 atoms, 96 k-points, spin-polarised): 1.9 min on 16 vCPUs (Intel Xeon)."]}}